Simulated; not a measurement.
{"formula": "YAlSe3", "space_group": "Pm", "property": "effective masses", "method": {"name": "r²SCAN+rVV10 without spin–orbit coupling or phonons, as the bare bands' conductivity masses, averaged over each edge's carriers at 300 K", "program": "The DFT code and BoltzTraP2 26.3.1", "known_error": "In our tests against HSE06 with spin–orbit coupling, r²SCAN's mean masses were 8% off for the electrons of 12 semiconductors and 13% off for the holes of nine, which were mostly too light."}, "notes": ["A carrier's mass is the harmonic mean over directions.", "The distance to the next band is the least at one k-point, among the states within 0.1 eV of the edge.", "Coordinates of k are in the reciprocal axes of the conventional cell.", "The remaining notes are on the crystal's structure and ground state.", "The gap in r²SCAN+rVV10 is typically 20 to 30% too narrow, by our tests."], "values": {"electron_mass_mₑ": 0.5, "electron_masses_by_direction_mₑ": {"along b": 0.29, "at 3° from [101]": 0.46, "at 14° from [10−1]": 3.0}, "electron_density_of_states_mass_mₑ": 0.69, "effective_density_of_conduction_states_at_300_K_per_cm3": 1.4e+19, "conduction_bottom_at": "Γ", "distance_to_the_next_conduction_band_eV": 0.89, "hole_mass_mₑ": 0.95, "hole_masses_by_direction_mₑ": {"along b": 0.37, "at 9° from [101]": 3.2, "at 8° from [10−1]": 7.8}, "hole_density_of_states_mass_mₑ": 2.8, "effective_density_of_valence_states_at_300_K_per_cm3": 1.2e+20, "valence_top_at": "near k = (0.14, 0, 0.26)", "distance_to_the_next_valence_band_eV": 0.01}, "structure": {"cell": {"a": 7.236, "b": 3.883, "c": 9.793, "beta": 93.71}, "sites": [["Y", "1a", 0, 0, 0], ["Y", "1a", 0.3061, 0, 0.3614], ["Al", "1b", 0.0765, 0.5, 0.7204], ["Al", "1b", 0.7497, 0.5, 0.3478], ["Se", "1a", 0.2615, 0, 0.787], ["Se", "1a", 0.7037, 0, 0.2007], ["Se", "1b", 0.0466, 0.5, 0.4724], ["Se", "1b", 0.2189, 0.5, 0.1473], ["Se", "1b", 0.5251, 0.5, 0.506], ["Se", "1b", 0.8054, 0.5, 0.8431]], "relaxed_in": "r²SCAN+rVV10", "starting_structure": "a calculated one from the Alexandria database"}, "ground_state": {"method": "r²SCAN+rVV10", "program": "dft", "energy_above_hull_meV_per_atom": 30, "magnetic_order": "none"}, "run_times": {"this_property": ["r²SCAN+rVV10 single point with band energies, 6 runs (10 atoms, 36 k-points): from 8 s (bands at 64 k-points) to 25 s (bands at 320 k-points) on 16 vCPUs (AMD EPYC), summing to 1.9 min.", "r²SCAN+rVV10 single point with band energies (10 atoms, 36 k-points, bands at 1 k-point): 8 s on 4 vCPUs (AMD EPYC).", "BoltzTraP2, band interpolation and Boltzmann transport (10 atoms, 4 bands, 660 irreducible k-points): 26 s on 4 vCPUs (AMD EPYC).", "Together these used 32 vCPU-minutes."]}}